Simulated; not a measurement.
{"formula": "C6H6Br3N", "space_group": "P2_1/m", "property": "spin–orbit splittings at the band edges", "method": {"name": "r²SCAN with spin–orbit coupling", "program": "dft", "known_error": "In our tests on 11 semiconductors with no atom heavier than tellurium, r²SCAN's split-off energies were typically 5% under the measured ones (in Carrier and Wei, arXiv:cond-mat/0403409), while its gaps are usually too narrow, and its spin splittings have had only one test against measurement (Sakano et al., arXiv:1205.3005)."}, "notes": ["The bands, and so the gap, were made self-consistent with spin–orbit coupling, with no atom moved.", "The crystal has an inversion, which with time reversal keeps every level twofold, so no band's spins are split.", "Coordinates of k are in the reciprocal axes of the conventional cell.", "The remaining notes are on the crystal's structure and ground state.", "In a crystal of molecules, the gap in r²SCAN+rVV10 was typically 35 to 45% narrower than by G₀W₀ in our tests."], "structure": {"cell": {"a": 8.303, "b": 6.491, "c": 8.462, "beta": 106.76}, "sites": [["C", "2e", 0.0025, 0.25, 0.4815], ["C", "2e", 0.065, 0.25, 0.6521], ["C", "2e", 0.1129, 0.25, 0.3854], ["C", "2e", 0.2377, 0.25, 0.7258], ["C", "2e", 0.2848, 0.25, 0.4617], ["C", "2e", 0.3497, 0.25, 0.6322], ["H", "2e", 0.0628, 0.25, 0.2522], ["H", "2e", 0.4346, 0.25, 0.9435], ["H", "2e", 0.484, 0.25, 0.6919], ["H", "2e", 0.868, 0.25, 0.422], ["H", "4f", 0.2653, 0.1181, 0.9529], ["N", "2e", 0.3026, 0.25, 0.9045], ["Br", "2e", 0.4371, 0.25, 0.3321], ["Br", "2e", 0.7054, 0.25, 0.0603], ["Br", "2e", 0.9184, 0.25, 0.787]], "relaxed_in": "r²SCAN+rVV10", "starting_structure": "a measured one from the Crystallography Open Database"}, "values": {"r²SCAN_gap_without_the_coupling_eV": 3.8, "r²SCAN_gap_with_the_coupling_eV": 3.79, "valence_top_at": "zone-boundary point k = (0.5, 0, 0)", "conduction_bottom_at": "zone-boundary point k = (0.5, 0, 0)", "valence_spin_splitting_meV": 0, "valence_spin_splitting_coefficient_α_eV_Å": 0, "conduction_spin_splitting_meV": 0, "conduction_spin_splitting_coefficient_α_eV_Å": 0}, "ground_state": {"method": "r²SCAN+rVV10", "program": "dft", "energy_above_hull_meV_per_atom": 183, "magnetic_order": "none"}, "notes_on_the_results": {"notes": ["Without the coupling, neither edge is a threefold level that lies clear of the other bands, so no split-off energy is given."]}, "run_times": {"this_property": ["r²SCAN single point (32 atoms, 24 k-points): 18 s on 4 vCPUs (Intel Xeon).", "r²SCAN single point (32 atoms, 90 k-points): 6 s on 16 vCPUs (AMD EPYC).", "r²SCAN single point with band energies, 2 runs (32 atoms, 24 k-points): 10 s (bands at 17 k-points) and 13 s (bands at 76 k-points) on 16 vCPUs.", "r²SCAN+SOC single point with band energies (32 atoms, 24 k-points, with a search for the band edges over many further k-points): 13 s on 16 vCPUs (AMD EPYC).", "Together these used 12 vCPU-minutes."]}}